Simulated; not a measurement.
{"material": "amorphous Ge₀.₉Mg₀.₁O₁.₉ on Ga₂AsP", "family": "amorphous insulators on silicon, germanium and other cubic channels", "design": {"channel": "Ga2AsP", "host": "Ge", "guest": "Mg", "share": 0.1, "nitrogen": 0}, "what": "one cell of amorphous Ge₀.₉Mg₀.₁O₁.₉", "formula": "Mg4Ge36O76", "method": "Quenched from the melt with the learned potential PET-MAD, which also gave the vibrations, and relaxed with its cell in r²SCAN (our DFT code). The gap with vibrations is from one snapshot, so its difference from the gap at rest is noisy. A gap is at Γ. It passes over one filled level for every 20 anions, and up to as many empty ones that are spread over fewer than ten atoms. The optical permittivity is from r²SCAN in VASP.", "check_against_measurements": {"summary": "This method failed its check, against internal photoemission from one group on 12 channels and photoemission from seven groups on silicon. Between channels, a change in the insulator's conduction edge over the channel's valence edge was 0.68 eV off (root mean square), where 0.5 was allowed and predicting no change gives 0.70. A change of insulator was 0.69 eV off for electrons, against 0.64, and 0.87 for holes, against 0.92. Without silica, both were about twice as far off as predicting no change. Against internal photoemission, the conduction edges of insulators other than silica lay 0.5 eV too low on silicon, on average, and 0.5 eV too high on germanium. Barriers for holes were 0.7 eV too high on average, and Al₂O₃'s and HfO₂'s on silicon 0.9 to 2.3 eV too high. Nine of the alloy channels weren't compared, SiGe among them. The channel's gap, which the barrier for electrons subtracts, is unchecked, as are the density, the permittivity and the bonds.", "properties": {}}, "caveats": ["By our own rule, a cell is partly crystallised if its cations' strongest Bragg peak is over half a perfect crystal's. Glassy ones have 0.15 to 0.4 of it, and some lie between.", "The hybrid's gaps of these glasses can miss those of real films by about 2 eV either way. Silica's is 9.9 eV against a measured 8.9 (Afanas'ev and Stesmans, 2000)."], "quench_ps": 15.0, "partly_crystallised": false, "density_g_cm3": 3.629, "optical_permittivity_zz": 2.644, "gap_ev": {"r2scan": 3.535, "hse06": 4.734, "dielectric_dependent_pbe0": 6.851, "dielectric_dependent_pbe0_with_vibrations": 6.63}, "cations": {"Ge": {"anions_around": 4.083, "median_bond_angstrom": 1.751}, "Mg": {"anions_around": 4.25, "median_bond_angstrom": 1.994}}, "largest_force_left_ev_angstrom": 0.062, "structure_from_learned_potential": {"lattice_angstrom": [[12.122, 0.0, 0.0], [0.0, 12.122, 0.0], [0.0, 0.0, 12.122]], "sites_fractional": [["O", 0.8444, 0.8187, 0.53], ["O", 0.9633, 0.3797, 0.5226], ["O", 0.6409, 0.3082, 0.7511], ["O", 0.2792, 0.4891, 0.4736], ["Ge", 0.5375, 0.7759, 0.6418], ["Ge", 0.184, 0.7679, 0.971], ["Ge", 0.7278, 0.1206, 0.4839], ["Ge", 0.6677, 0.561, 0.2555], ["O", 0.4822, 0.1767, 0.6295], ["O", 0.2522, 0.1179, 0.5805], ["O", 0.1334, 0.8954, 0.9253], ["Ge", 0.4492, 0.051, 0.8842], ["O", 0.2764, 0.9348, 0.4544], ["O", 0.8663, 0.5685, 0.633], ["Ge", 0.7576, 0.334, 0.8356], ["Ge", 0.9127, 0.1032, 0.8127], ["Ge", 0.5443, 0.781, 0.243], ["O", 0.1123, 0.4593, 0.0517], ["O", 0.4792, 0.7373, 0.1217], ["Ge", 0.2976, 0.7088, 0.7342], ["O", 0.331, 0.3536, 0.0224], ["Ge", 0.3706, 0.4826, 0.9608], ["O", 0.7999, 0.1844, 0.8347], ["Ge", 0.6015, 0.1754, 0.711], ["O", 0.7448, 0.9049, 0.8864], ["O", 0.3234, 0.5703, 0.0655], ["Ge", 0.4766, 0.1696, 0.1109], ["O", 0.901, 0.913, 0.3189], ["O", 0.5264, 0.3171, 0.3375], ["O", 0.9913, 0.1578, 0.6878], ["O", 0.3314, 0.2797, 0.7526], ["O", 0.9039, 0.545, 0.0485], ["O", 0.1443, 0.2873, 0.9004], ["Ge", 0.3867, 0.3012, 0.3122], ["O", 0.2931, 0.576, 0.6749], ["O", 0.7242, 0.2596, 0.4495], ["O", 0.2751, 0.7118, 0.8767], ["O", 0.9979, 0.1227, 0.2349], ["O", 0.1965, 0.0896, 0.3291], ["Ge", 0.2949, 0.1033, 0.4379], ["Ge", 0.028, 0.6528, 0.3362], ["Ge", 0.8797, 0.6622, 0.1285], ["O", 0.6981, 0.4707, 0.3638], ["Mg", 0.7928, 0.715, 0.6342], ["O", 0.7588, 0.3437, 0.9819], ["O", 0.8679, 0.0813, 0.4915], ["O", 0.7785, 0.6451, 0.2261], ["O", 0.732, 0.4986, 0.8255], ["Ge", 0.6679, 0.332, 0.3405], ["O", 0.8327, 0.7634, 0.038], ["Ge", 0.3457, 0.6867, 0.1432], ["Ge", 0.0701, 0.9936, 0.0079], ["Mg", 0.9953, 0.3179, 0.6616], ["O", 0.6594, 0.8653, 0.2262], ["O", 0.3306, 0.4251, 0.2634], ["O", 0.5737, 0.6559, 0.3102], ["O", 0.6293, 0.4879, 0.1353], ["O", 0.0005, 0.089, 0.9237], ["Ge", 0.2649, 0.5302, 0.335], ["Ge", 0.1995, 0.5092, 0.5927], ["O", 0.4439, 0.7193, 0.7373], ["Ge", 0.14, 0.1366, 0.2062], ["O", 0.3494, 0.0503, 0.7806], ["Ge", 0.0307, 0.5475, 0.9762], ["O", 0.9916, 0.7059, 0.2084], ["O", 0.9165, 0.593, 0.407], ["O", 0.0812, 0.5831, 0.561], ["O", 0.4857, 0.8185, 0.5156], ["Ge", 0.7809, 0.7637, 0.9066], ["O", 0.2586, 0.4824, 0.8633], ["O", 0.4367, 0.0586, 0.4273], ["O", 0.249, 0.7849, 0.0988], ["Ge", 0.6689, 0.3534, 0.0922], ["Ge", 0.9535, 0.5179, 0.5249], ["O", 0.3754, 0.2024, 0.2069], ["O", 0.1224, 0.5473, 0.3161], ["Ge", 0.8663, 0.5314, 0.7778], ["O", 0.5583, 0.0657, 0.168], ["O", 0.8801, 0.3758, 0.7617], ["O", 0.0012, 0.5299, 0.8362], ["O", 0.6637, 0.0372, 0.3856], ["Ge", 0.6055, 0.8737, 0.8528], ["Ge", 0.2234, 0.3592, 0.8005], ["Mg", 0.1673, 0.8531, 0.5302], ["Ge", 0.9188, 0.006, 0.2101], ["Ge", 0.9445, 0.0418, 0.6061], ["Ge", 0.6657, 0.009, 0.2425], ["O", 0.1713, 0.0574, 0.0884], ["O", 0.0609, 0.7734, 0.417], ["O", 0.7248, 0.2926, 0.2128], ["O", 0.1537, 0.2721, 0.1589], ["Ge", 0.9441, 0.8634, 0.4446], ["O", 0.8926, 0.9832, 0.7287], ["O", 0.9741, 0.9342, 0.0978], ["Ge", 0.4174, 0.9145, 0.4316], ["O", 0.5503, 0.2803, 0.0571], ["O", 0.6349, 0.7301, 0.8895], ["O", 0.2227, 0.7996, 0.6613], ["O", 0.5762, 0.1002, 0.8326], ["O", 0.0327, 0.9516, 0.5322], ["Ge", 0.187, 0.3368, 0.0348], ["O", 0.845, 0.6932, 0.7981], ["O", 0.4404, 0.8611, 0.3012], ["O", 0.4007, 0.1162, 0.0009], ["O", 0.0678, 0.6856, 0.9891], ["Mg", 0.5892, 0.5899, 0.8078], ["O", 0.3204, 0.6546, 0.2845], ["O", 0.5884, 0.8941, 0.7104], ["Ge", 0.3487, 0.1559, 0.6799], ["O", 0.7869, 0.0531, 0.1802], ["O", 0.4933, 0.5045, 0.9006], ["O", 0.638, 0.675, 0.6519], ["O", 0.4907, 0.918, 0.9254], ["O", 0.317, 0.2503, 0.4249], ["O", 0.1497, 0.3914, 0.6752], ["O", 0.694, 0.107, 0.6229]]}, "structure_after_r2scan": {"lattice_angstrom": [[12.468, 0.077, -0.049], [0.077, 12.228, 0.147], [-0.049, 0.147, 11.79]], "sites_fractional": [["O", 0.8472, 0.8184, 0.5352], ["O", 0.9646, 0.3816, 0.5211], ["O", 0.6473, 0.3007, 0.7495], ["O", 0.2695, 0.4824, 0.473], ["Ge", 0.5298, 0.7709, 0.6413], ["Ge", 0.1844, 0.765, 0.9717], ["Ge", 0.7211, 0.118, 0.4862], ["Ge", 0.6736, 0.5644, 0.2555], ["O", 0.4857, 0.1758, 0.6324], ["O", 0.2628, 0.1037, 0.583], ["O", 0.1377, 0.8954, 0.9287], ["Ge", 0.4558, 0.0486, 0.8939], ["O", 0.2753, 0.933, 0.4365], ["O", 0.8613, 0.5652, 0.6278], ["Ge", 0.7594, 0.3293, 0.8371], ["Ge", 0.9178, 0.1059, 0.8161], ["Ge", 0.5468, 0.7826, 0.2361], ["O", 0.121, 0.4657, 0.0478], ["O", 0.4819, 0.7327, 0.1153], ["Ge", 0.2972, 0.712, 0.7308], ["O", 0.3289, 0.3485, 0.0273], ["Ge", 0.3778, 0.473, 0.9613], ["O", 0.8069, 0.1829, 0.8434], ["Ge", 0.6034, 0.1702, 0.7147], ["O", 0.7379, 0.8979, 0.8724], ["O", 0.3339, 0.5636, 0.0642], ["Ge", 0.4801, 0.1785, 0.1122], ["O", 0.8952, 0.9144, 0.3201], ["O", 0.5148, 0.3642, 0.3414], ["O", 0.9889, 0.1616, 0.6854], ["O", 0.3308, 0.2731, 0.7481], ["O", 0.9118, 0.5474, 0.0541], ["O", 0.1475, 0.2918, 0.8993], ["Ge", 0.388, 0.3086, 0.319], ["O", 0.2814, 0.5858, 0.6666], ["O", 0.6954, 0.257, 0.462], ["O", 0.274, 0.7109, 0.8766], ["O", 0.9962, 0.1185, 0.2391], ["O", 0.1926, 0.1107, 0.3403], ["Ge", 0.3022, 0.1032, 0.4366], ["Ge", 0.0315, 0.6618, 0.3361], ["Ge", 0.8818, 0.6656, 0.1286], ["O", 0.7052, 0.4705, 0.3658], ["Mg", 0.7851, 0.7095, 0.6284], ["O", 0.7546, 0.3367, 0.9876], ["O", 0.8607, 0.0901, 0.4903], ["O", 0.7802, 0.6481, 0.2243], ["O", 0.7312, 0.4921, 0.8243], ["Ge", 0.653, 0.3394, 0.3486], ["O", 0.8367, 0.7653, 0.0315], ["Ge", 0.3542, 0.6795, 0.1407], ["Ge", 0.0749, 0.992, 0.011], ["Mg", 0.9979, 0.3212, 0.6666], ["O", 0.6558, 0.8693, 0.2165], ["O", 0.3069, 0.4143, 0.2608], ["O", 0.5833, 0.6605, 0.3096], ["O", 0.6375, 0.4937, 0.132], ["O", 0.0126, 0.0925, 0.9231], ["Ge", 0.2625, 0.5289, 0.3315], ["Ge", 0.1921, 0.5119, 0.5911], ["O", 0.4401, 0.7068, 0.7354], ["Ge", 0.1333, 0.1368, 0.2099], ["O", 0.3587, 0.0459, 0.7874], ["Ge", 0.0317, 0.5507, 0.9752], ["O", 0.9888, 0.7168, 0.2061], ["O", 0.9212, 0.5971, 0.3996], ["O", 0.0748, 0.5835, 0.5584], ["O", 0.4791, 0.8105, 0.5095], ["Ge", 0.7755, 0.7595, 0.9015], ["O", 0.2748, 0.4764, 0.8542], ["O", 0.4375, 0.0501, 0.4258], ["O", 0.2508, 0.7726, 0.1025], ["Ge", 0.6616, 0.3566, 0.0931], ["Ge", 0.9513, 0.5183, 0.5218], ["O", 0.3903, 0.204, 0.22], ["O", 0.1281, 0.5647, 0.3061], ["Ge", 0.8618, 0.5271, 0.7777], ["O", 0.5684, 0.075, 0.1581], ["O", 0.8799, 0.3737, 0.7653], ["O", 0.9954, 0.5291, 0.8343], ["O", 0.6658, 0.0349, 0.3835], ["Ge", 0.6, 0.8679, 0.8553], ["Ge", 0.2304, 0.3559, 0.7978], ["Mg", 0.1668, 0.8685, 0.5272], ["Ge", 0.9171, 0.0069, 0.2078], ["Ge", 0.9412, 0.0477, 0.6045], ["Ge", 0.6691, 0.0107, 0.2364], ["O", 0.1706, 0.0508, 0.099], ["O", 0.0603, 0.7796, 0.4195], ["O", 0.7012, 0.2869, 0.221], ["O", 0.1456, 0.2697, 0.156], ["Ge", 0.9432, 0.864, 0.4481], ["O", 0.8967, 0.9877, 0.733], ["O", 0.9741, 0.936, 0.0958], ["Ge", 0.4127, 0.9087, 0.423], ["O", 0.541, 0.2951, 0.0556], ["O", 0.6331, 0.7249, 0.8945], ["O", 0.2326, 0.8125, 0.6576], ["O", 0.5794, 0.0972, 0.8421], ["O", 0.0269, 0.9572, 0.5307], ["Ge", 0.1883, 0.34, 0.036], ["O", 0.8365, 0.6854, 0.7949], ["O", 0.4418, 0.8599, 0.29], ["O", 0.4041, 0.1204, 0.0053], ["O", 0.0689, 0.6872, 0.9807], ["Mg", 0.5901, 0.5841, 0.812], ["O", 0.3362, 0.643, 0.2865], ["O", 0.5663, 0.8904, 0.7122], ["Ge", 0.3561, 0.1497, 0.681], ["O", 0.7883, 0.0529, 0.1737], ["O", 0.4999, 0.4922, 0.9047], ["O", 0.6343, 0.6767, 0.6528], ["O", 0.4973, 0.9163, 0.9397], ["O", 0.3351, 0.2466, 0.4382], ["O", 0.1499, 0.3933, 0.6753], ["O", 0.69, 0.0943, 0.6284]]}, "run_times": ["r²SCAN and HSE06 on the channel's crystal in our DFT code (8 atoms): 49 s on 16 vCPUs (AMD EPYC).", "melt, quench and vibrations of the glass with PET-MAD, 6 runs (116 atoms): 2,576 to 3,053 s each on 4 vCPUs (AMD EPYC).", "r²SCAN relaxation of the glass in our DFT code, 6 runs (116 atoms): 198 to 528 s each on 16 vCPUs (AMD EPYC, Intel Xeon).", "levels of the glass in our DFT code, once with HSE06 and twice with dielectric-dependent PBE0, 6 runs (116 atoms): 455 to 645 s each on 16 vCPUs (AMD EPYC).", "melt and quench of the insulator on the channel with PET-MAD, 10 runs (239 atoms): 1,155 to 1,737 s each on 16 vCPUs (AMD EPYC).", "r²SCAN relaxation of the stack in our DFT code, 10 runs (239 atoms): 249 to 513 s each on 16 vCPUs (AMD EPYC, Intel Xeon)."]}